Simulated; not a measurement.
{"material": "rutile TiO₂ with 1 P for Ti and 1 N for O in 16 formula units, in the lowest arrangement found, stress-free", "wanted": "its energy against competing phases", "series": ["rutile TiO₂ with 1 M for Ti and 1 N for O in 16 formula units, in the lowest arrangement found, stress-free: M changes", "rutile TiO₂ with n times 1 P for Ti and 1 N for O, in the lowest arrangement found, stress-free: the share changes"], "method": "Plane-wave PAW DFT in VASP 6.6.1 (a patched build, r10), at 0 K and without spin, in a neutral periodic cell, Ti₁₅PO₃₁N. It has a cutoff of 600 eV, mostly the GW potentials, a correction for Pulay stress, and 8 k-points, moved a quarter of a step off Γ. The learned potential PET-MAD relaxed all 8 distinct arrangements of the added and missing atoms. It then searched for distortions from 178 shaken starts, and PBEsol relaxed its lowest 2 minima and went on from the lowest. The arrangements had two searches, of which the second and longer favoured symmetric ones, and replaced the first only if PBEsol put it 3 meV per formula unit lower. Each functional relaxed the atoms and the lattice itself, and went on downhill wherever a vibration at Γ was unstable, alone or with a strain, whose stiffness was taken from the learned potential. So only distortions with this cell's period were tried. Each other phase has its own search and relaxations, in a cell and on a k-mesh of its own. The α-PbO₂-type cell had no test of its vibrations in DFT. HSE06's energies are for the r²SCAN+rVV10 structures, as PBEsol's on a fine k-mesh plus the hybrid's change from it on a coarse one.", "definitions": "A formula unit is that of the undoped host, TiO₂, with its share of any added or missing atoms. Energies have no zero-point or thermal part, and no surfaces. A cell's framework is the bonds of the cations on Ti's sites, up to 1.3 times each one's mean length. The cell counts as its phase while it keeps most of the ideal framework's bonds, gains few others, and keeps roughly its shape, so it may be tilted, distorted, or rebuilt around a dopant. Coordinations are Hoppe's effective ones.", "known_errors": ["Against measurements, where the first method is judged by marks that were set beforehand.", "The enthalpy from undoped rutile to anatase, brookite and α-PbO₂-type TiO₂, in r²SCAN+rVV10, PBEsol, the LDA and HSE06: 3 changes are off by 169%, 287%, 240% and 305% of their mean size (mark 50%); the sign is right in 0, 0, 0 and 0 of 3 (mark 100%). That misses.", "Every method here puts undoped anatase, brookite and α-PbO₂-type TiO₂ below rutile, though all three are measured to lie above it.", "In four cases, finer k-meshes moved these energies by up to 1.5 meV per formula unit (6% of that difference), and HSE06's by up to 4 meV (1% of that one).", "A doped cell is one arrangement, and not an average over them. So the arrangement, and the cell's shape, can decide the sign of a change, and of a trend with the share.", "The learned potential slightly favours polar forms. Of the first 135 cells that were searched again from another seed, two ended lower, by 1 and 4 meV per formula unit. "], "doubts": ["Some of these results are doubtful; see the notes after them."], "the anatase phase's energy over the rutile one's, in meV per formula unit": {"r²SCAN+rVV10": -11.4, "PBEsol": -64.1, "LDA": -46.5, "HSE06": -89.8, "methods_agree_on_the_sign": "yes"}, "the α-PbO₂-type phase's energy over the rutile one's, in meV per formula unit": {"r²SCAN+rVV10": 2.2, "PBEsol": 9.6, "LDA": -10.3, "HSE06": 32.9, "methods_agree_on_the_sign": "no"}, "changes": {"from": "rutile TiO₂, stress-free", "the anatase phase's energy over the rutile one's, in meV per formula unit": {"r²SCAN+rVV10": -7.1, "PBEsol": -1.3, "LDA": -11.9, "HSE06": 1.5, "methods_agree_on_the_sign": "too close to tell"}, "the α-PbO₂-type phase's energy over the rutile one's, in meV per formula unit": {"r²SCAN+rVV10": 28.8, "PBEsol": 32.0, "LDA": 18.2, "HSE06": 39.1, "methods_agree_on_the_sign": "yes"}}, "each_phase_in_r²SCAN+rVV10": {"rutile": {"space_group": "Cm", "a_b_c_A": [4.597, 4.653, 2.951], "volume_per_formula_unit_A3": 31.56, "mean_bond_A_and_coordination": {"Ti": [1.941, 5.5], "P": [1.571, 3.9]}, "framework's_bonds": {"ideal": 96, "lost": 3, "new": 1}, "largest_shift_from_an_ideal_site_A": 1.56, "HSE06_gap_eV": 3.47}, "anatase": {"space_group": "P1", "a_b_c_A": [3.799, 3.738, 9.613], "volume_per_formula_unit_A3": 34.12, "mean_bond_A_and_coordination": {"Ti": [1.939, 5.7], "P": [1.57, 4.0]}, "framework's_bonds": {"ideal": 96, "lost": 3, "new": 0}, "largest_shift_from_an_ideal_site_A": 0.62, "HSE06_gap_eV": 3.41}, "α-PbO₂-type": {"space_group": "P1", "a_b_c_A": [4.512, 5.508, 4.912], "volume_per_formula_unit_A3": 30.5, "mean_bond_A_and_coordination": {"Ti": [1.937, 5.4], "P": [1.572, 3.9]}, "framework's_bonds": {"ideal": 96, "lost": 3, "new": 0}, "largest_shift_from_an_ideal_site_A": 0.54, "HSE06_gap_eV": 3.59}}, "notes_on_the_results": {"doubts": ["The rutile cell is partly rebuilt, since its framework has 1 bond that the ideal phase lacks."]}, "run_times": ["a search with the learned potential PET-MAD, 3 runs (48 atoms): 115 to 394 s each on 16 vCPUs (AMD EPYC, Intel Xeon).", "a search with the learned potential PET-MAD, 3 runs (48 atoms): 142 to 553 s each on 32 vCPUs (AMD EPYC, Intel Xeon).", "PBEsol permittivity and Born charges by perturbation theory in Quantum ESPRESSO (48 atoms): 5,236 s on 32 vCPUs (Intel Xeon).", "PBEsol forces on displaced atoms in Quantum ESPRESSO, 3 runs (48 atoms): 918 to 1,139 s each on 32 vCPUs (AMD EPYC, Intel Xeon)."]}